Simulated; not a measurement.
{"formula": "La3Rh4Sn13", "space_group": "Pm-3n", "property": "electric field gradients and quadrupole couplings", "method": {"name": "r²SCAN", "program": "dft", "known_error": "In our tests on 74 crystals, 83 quadrupole couplings of various elements lay typically 10% from the measured ones, and within 25% four times in five, though small ones can be far off."}, "notes": ["The gradients are for atoms at rest. Vzz is the tensor's principal value of largest size. A coupling is the size of eQVzz/h, for the isotope's tabulated quadrupole moment Q (Stone, IAEA, INDC(NDS)-0833, 2021). A site's number counts its element's sites in the structure's order.", "Spin–orbit coupling is left out, which can move the gradients at and beside Sn. In our tests it moved some heavy elements' by next to nothing, and Bi's in Bi₂Se₃ by over half."], "caution": "Some of these results are doubtful; see the notes after them.", "values": {"sites": {"La": {"Vzz_1e21_V_per_m2": 8.84, "asymmetry": 0.0, "Vzz_axis": "along ⟨100⟩", "isotope": "139La", "quadrupole_coupling_size_MHz": 44.0, "highest_NQR_line_MHz": 9.43}, "Rh": {"Vzz_1e21_V_per_m2": 3.06, "asymmetry": 0.0}, "Sn1": {"Vzz_1e21_V_per_m2": 0.0}, "Sn2": {"Vzz_1e21_V_per_m2": 21.1, "asymmetry": 0.59}}}, "structure": {"cell": {"a": 9.808}, "sites": [["La", "6c", 0.25, 0, 0.5], ["Rh", "8e", 0.25, 0.25, 0.25], ["Sn", "2a", 0, 0, 0], ["Sn", "24k", 0, 0.1536, 0.3052]], "relaxed_in": "r²SCAN", "starting_structure": "a measured one from the Crystallography Open Database"}, "ground_state": {"method": "r²SCAN", "program": "dft", "energy_above_hull_meV_per_atom": 0, "magnetic_order": "none"}, "notes_on_the_results": {"notes": ["Among the atoms of La, Vzz lies along 3 different directions.", "At Rh and Sn2, a coarser mesh of k-points may change the gradient by up to a quarter, or by 0.04 × 10²¹ V/m² where it is small."]}, "run_times": {"this_property": ["r²SCAN single point with electric field gradients, 2 runs (40 atoms): 19 s (54 k-points) and 36 s (108 k-points) on 16 vCPUs (AMD EPYC)."]}}